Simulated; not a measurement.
{"formula": "AgCd2AlO4", "space_group": "I-42m", "property": "point defect", "of": {"defect": "Cd on Al's site"}, "method": {"name": "HSE06 supercell at one k-point, with the atoms held where r²SCAN left them after a search in PBEsol, and corrected for its size", "program": "VASP 6.6.1, with our DFT code for the band gap and the permittivities, and pydefect 0.10.1 for the correction"}, "notes": ["Charges from +1 to −1 were calculated, in a supercell of 64 atoms whose images lie 10.2 Å apart. There, at one mean-value k-point, away from Γ, VASP relaxed eleven defect structures with PBEsol, and then, with r²SCAN, the best at each charge that the defect held. A relaxation stops, often at its first step in the second functional, once it is predicted to gain under 4 meV more in the first or 8 meV in the second, and that gain is counted. One that runs out of steps may have up to 50 meV left. The size correction (after Kumagai and Oba) uses a static permittivity of 9.7 to 19.1 by axis.", "Only the nearest neighbours are listed, so longer bonds may be left out.", "The remaining notes are on the crystal's structure and ground state.", "r²SCAN puts Cu's and Ag's filled d levels too high, so such a compound's gap is typically 0.8 to 1.5 eV too narrow, and can close."], "values": {"host_band_gap_eV": 1.36, "stable_charges": [0, -1], "transition_levels": [{"charges": "0/-1", "above_valence_band_eV": 0.71, "below_conduction_band_eV": 0.65}]}, "structure": {"cell": {"a": 5.116, "c": 8.756}, "sites": [["Ag", "2a", 0, 0, 0], ["Cd", "4d", 0, 0.5, 0.25], ["Al", "2b", 0, 0, 0.5], ["O", "8i", 0.2011, 0.2011, 0.3854]], "relaxed_in": "r²SCAN", "starting_structure": "a calculated one from the Alexandria database"}, "ground_state": {"method": "r²SCAN", "program": "our DFT code", "energy_above_hull_meV_per_atom": 93, "magnetic_order": "none"}, "notes_on_the_results": {"notes": ["VASP then ran HSE06 on three of the defect's structures and on the perfect cell, with the atoms held. Those are the states that were stable in r²SCAN or might become so, and the hybrid hasn't tested any other charge. The valence-band top is the perfect cell's highest level, moved by r²SCAN's step from its k-point to the true top, and the gap of 1.4 eV is HSE06's by our DFT code.", "As the Fermi level rises through the gap, the defect's charge goes from 0 to −1. (0/−1) lies 0.71 eV above the valence-band top and 0.65 eV below the conduction-band bottom. No positive state was found to be stable in the gap.", "Counting from the valence-band top, the study from r²SCAN's energies, in the same gap, has (0/−1) at 1.08 eV.", "At a charge of −1, it has 4 O at 2.15 Å, where Al had 4 O at 1.77 Å. At a charge of 0, with one unpaired electron and 65% of the atoms' spin on one Ag and one O, it has 4 O at 2.14 to 2.18 Å, where Al had 4 O at 1.77 Å."], "on_the_method": {"known_error": "This sort of defect wasn't checked systematically, but donors' levels deeper than 0.1 eV were 0.3 eV from measured ones on average, and anion vacancies' 0.5 eV."}}, "run_times": {"this_property": ["Our DFT code, r²SCAN single point (8 atoms, 75 k-points): 6 s on 4 vCPUs (AMD EPYC).", "Our DFT code, HSE06 single point with band energies (8 atoms, 147 k-points, bands at 2 k-points): 8.9 min on 16 vCPUs (AMD EPYC).", "Our DFT code, r²SCAN single point with band energies (8 atoms, 6×6×6 k-mesh, bands at 4 k-points): 7 s on 4 vCPUs (AMD EPYC).", "Our DFT code, r²SCAN DFPT Γ-point phonons, permittivity and Born charges with their ground state (8 atoms, 300 k-points, 9×9×9 k-mesh for the density and further k-points of its own for the field's response): 67 s on 16 vCPUs (AMD EPYC).", "Our DFT code, r²SCAN DFPT Γ-point phonons with their ground state (8 atoms, 12×12×12 k-mesh): 79 s on 16 vCPUs (AMD EPYC).", "pydefect, finite-size charge corrections, 21 runs: 2 to 3 s each on 4 vCPUs (AMD EPYC), summing to 52 s.", "Its runs, timed or not, include those on the perfect crystal, and the semilocal search for the defect's structures."]}}